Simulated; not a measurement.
{"film": "Ru", "face": "Ru(10-11)", "precursor": "Ru(tmm)(CO)3", "co_reactants": ["O3"], "abbreviations": {"tmm": "trimethylenemethane, C4H6"}, "about": "A calculated cycle of thermal atomic layer deposition (ALD), in growth on one face of the film itself, so it says nothing of nucleation on another material. Its values are calculated, and use a measurement only where they say so. The precursor and the process may never have been tried, and volatility wasn't calculated. * marks an adsorbed species, (g) a gas and (s) a solid. Formulas show which atoms are joined, and no multiple bonds.", "caveat": "In rev-vdW-DF2's tests of this slab with Cl, CO and an adatom, a finer k-mesh than the energies' moved an energy of adsorption by up to 0.02 eV (1.0%), a wider cell (where the site was the same) by 0.008 eV (0.4%), and more held layers by 0.09 eV (4.8%), where the percentages are of those energies' mean size.", "series": ["Thermal ALD on Ru(10-11) with O3, in which the metal's precursor changes", "Thermal ALD on Ru(10-11) from Ru(tmm)(CO)3, in which the co-reactant changes", "Thermal ALD from Ru(tmm)(CO)3 and O3, in which the film or its face changes"], "conditions": "Ru(tmm)(CO)3 at 10 Pa for 2 s, then O3 at 100 Pa for 10 s, each followed by 5 s in vacuum.", "method": {"slab": "The slab was cut from the crystal at rev-vdW-DF2's lattice (a = 2.711, c = 4.276 Å), and is 6.5 Å thick, with its lowest 50% of atoms held. In rev-vdW-DF2 its surface energy is 10% above that of the lowest face that was tried, (0001).", "dft": "Plane-wave PAW DFT in our DFT code. Each adsorbed fragment and each step was calculated alone on a slab about 11 to 14 Å wide. Learned potentials proposed poses and paths, and rev-vdW-DF2 gave the structures and the adsorbates' harmonic vibrations. r²SCAN+rVV10, optB88-vdW and RPBE are single points on those. optB88-vdW is close kin to rev-vdW-DF2, so their agreement shows little. RPBE has no dispersion, and can leave a molecule unbound on those structures, which acts as a false barrier to its landing, so its kinetics means little for bulky precursors.", "network": "The steps were listed by rule: the loss of each ligand, the scissions of small fragments, chosen transfers of H and of ligands, and the ways to volatile products. A step outside that list may be faster. A metal complex or silane that any of our cycles doses is taken only in the pose in which it lands, even where a step makes it on the face. Some have a form that is lower by 0.2 to about 2 eV, so such a step can be far too slow. A larger ligand breaks down only by the one or two routes that a rough search with the learned potential PET-MAD found easiest, and takes H in one order. That choice matters: for one Ru precursor, adding other cycles' carbon fragments cut the growth 7 to 600 times, and the precursor's own deposition thousands of times.", "rates": "Harmonic transition-state theory, on the adsorbates' own modes less a saddle's lowest, with those under 50 cm⁻¹ raised to that, and ideal gases with their full entropy. There's no tunnelling, and equivalent paths count once. Diffusion and a molecule's landing in its adsorbed state are assumed to have no barrier. An atom joins or leaves a solid, with no barrier, as a bare adatom. On a flat face a lone one usually lies well above the solid, so the last ligand may leave more easily at a real step or island. A metal atom can also do so with one of the face's O, as at a kink, and in a further run with one halogen. Either can give etching, which may or may not be real. Where DFT's layers of a compound film's own elements, or of Al or Zn, gather into islands, atoms also pass straight between those and the solids, which can speed etching as well as growth, though a step's values are a lone adatom's. Other atoms first have to leave theirs.", "simulation": "Our own mean-field rate equations, with 15 sites a nm² and nothing fitted to measurements, ran from the clean face for up to 100 cycles. Residues can go on building up for thousands, so even a growth that isn't marked as still changing may later fall, or stop. By-products never return, one with a metal, Si or B but no C or H leaves no faster than its vapour pressure in that functional allows (where it isn't also a reactant, and the calculated solids and 100 Pa of O2 can make it up; RPBE's is often many powers of ten above the others', and can give false etching), and the face keeps its structure. In a cycle, residues stay on top and block the face, and a solid that their chemical potentials favour is only noted. The precursor was also run by itself, on the steps that all its cycles on this face share, and once more with its metal's carbides, nitrides, oxides and phosphides free to grow and one atomic layer of the film within reach. Any carbon of its own can also become graphite, with no barrier, in a third such run, and in no other. In those three its own O, and its N except on a nitride, are crowded as its other fragments are. No other solid has a surface of its own, so the model can miss the growth of an oxide that ends a real window. The cycles ended sooner only where they repeated exactly, or were very slow to integrate. Any others are marked as still changing if their deposit varied by over 5% plus 0.005 atoms a nm² in the last 30, unless they swing. A swing's mean can depend on the time steps. Bare foreign adatoms that are under 1e-20 a site name no solid, unless the face also holds islands of them, or bare carbon chains.", "crowding": "A fragment's binding weakens as in DFT's layers of it, or of one with the same two or more atoms other than H, and steeply beyond the densest, which a small cell can make too sharp for a large ligand. Any other, and NH3, is raised by the layer's spreading pressure times its van der Waals footprint, and if it's volatile by at most its binding. Any attraction in DFT's layers is left out, unless single atoms gather into islands. A gas with a calculated vapour pressure counts as volatile above 1e-4 Pa, a sharp switch that can itself start or stop the growth. Only this cycle's own layers lend their curves, so another cycle on this face may crowd the same fragment differently. A molecule that may lie on top of the layer takes almost no room, so one that evaporates slowly can pile up past a layer. A metal complex's saddle is raised as its reactants are, and any other by the mean of its two sides. There are no hydrogen bonds between unlike species, so NH3 and H2O are hindered too much. In 5678 of our rev-vdW-DF2 calculations of a fragment or a saddle in a layer of another, made after this rule was chosen, the mean rise was 0.52 eV, and 0.80 eV by this rule, whose mean error was 0.50 eV (77% of the rises' mean size). 40% of those layers were of O, CO, Cl or F, and 75% on pure metals. A full layer can jam, since a step's products need their whole size in it, which can give a false lack of growth. Growth can be very sensitive to those sizes: making one residue 7% smaller cut one cycle's a hundredfold, and giving fragments that differ only in H their own sizes, in place of one, moved some onsets by over 200 K, in several functionals alike. The model also assumes that H crowds only H, that bare metal atoms crowd only each other, that a co-reactant's own O, N, halogen, Si, B, Al or Zn species crowd only each other (but for O beside a halide or oxide precursor), and that all the rest crowd each other. In DFT's layers those groups do crowd each other. The assumption stands in for a real layer's defects and for reactions on top of it, so the groups' amounts can add up to more than a real face holds. One further run has a single group. Where a layer was calculated in two cells, and its lone fragment binds more strongly in the wider one than in the narrower, that gain is left out, as is any smaller repulsion. Here an adsorbed metal atom with two or more O and nothing else is crowded as those O are, since by its footprint it would take the place of a layer of O. DFT's few cells of such oxides among O crowd them less than that, so their escape may be underestimated."}, "checks_against_measurements": ["This model missed our pass mark against published processes (70% of each outcome right, and temperatures within 50 K, better than guessing their median and 75% in order). So did an earlier version, whose cases guided its changes. It ran at its own doses, on flat faces, and is fitted to no case, but wasn't built blind to any. Growth counted, self-limited or not, at any temperature that the paper tried, unless one foreign solid stayed favoured. The figures are rev-vdW-DF2's. Its new cases are too few for a pass. Of 6 processes that grew the metal, it grew it in 3, but all of those are just old cases with one more dose. In 6 that grew an oxide or a nitride, it grew no metal, but nothing else either. For 7 precursors, its temperatures of decomposition were a mean 219 K from the published ones (42% of the absolute temperature; +162 K with its sign), or 120 K (23%; +40 K) if their carbon can become graphite, against 85 K for guessing their median. Many of the published ones are only upper bounds, and one is disputed. On the old cases, which are no test of the changes, it grew the metal in 19 of the 24 that did (RPBE in 4, and rev-vdW-DF2 in 2 if every adsorbate crowds every other), and wrongly in 3 of the 11 that didn't. It was off by 78 K (16%; +58 K) in 18 lowest reported temperatures of growth, against 47 K for guessing, and by 267 K (50%; +255 K) in 8 of decomposition, or 126 K (24%; +37 K) with graphite, against 86 K. Temperatures outside 50 to 650 °C count as those ends, and without graphite 9 of the 15 precursors didn't decompose below 650 °C. Most of the processes that grew the metal burn the ligands of Ru, Rh or Ir, and none confirms the model's growth from a chloride, or of a silicide or an aluminide.", "The model also missed our pass mark on published processes for Co, Cu, Ni, Pt, W and four nitrides, with no silicide or aluminide among them. They were listed beforehand, but the model was then changed after runs on closely related cycles, and a few weren't calculated. In rev-vdW-DF2 it grew the metal in 13 of 15 that did (7 if every adsorbate crowds every other, and 4 in RPBE), though two of those were only a Cu precursor's own decomposition. The count stayed at 13 until more of nitrogen's steps were added, which made it 14, but that came after these results had been seen, so the gain is no test. It grew the metal in just 2 of 12 more that had been set aside as poorer tests. It grew a conducting nitride in 2 of 10 that did, and only from 450 °C. Of 28 that gave an oxide, another nitride or nothing, it wrongly grew the conductor in 11 (4 with that crowding), and nothing in 14. With O₂ or O₃ as the only co-reactant, all 12 processes of Co, Cu, Ni and W really gave oxides, but it gave the metal in 7. It was off by a mean 122 K (23% of the absolute temperature; +89 K with its sign) in 11 lowest reported temperatures of growth, most of all on the nitrides, against 79 K for guessing their median. In 11 temperatures of decomposition, many only bounds and none on Cu or Ni, it was off by 264 K (51%; +264 K), or 135 K (26%; +84 K) with graphite, against 66 K. Those figures count as 650 °C the 2 that didn't grow below that, and the 7 that didn't decompose (1 with graphite).", "Against the tabulated enthalpies of 26 whole reactions of 12 precursors (halides, carbonyls and RuO₄), for each molecule of precursor, the mean absolute error was 1.57 eV (47% of the mean size) in rev-vdW-DF2, 1.59 (47%) in r²SCAN+rVV10, 1.94 (57%) in optB88-vdW and 1.76 (52%) in RPBE. Every one was too far uphill in every method, so the methods' spread doesn't show this error. VASP repeated three of them in all but RPBE, and was a further 0.05 to 0.36 eV uphill (2% to 13% of the error). In rev-vdW-DF2, 93 differences between them of over 0.3 eV (5.1 on average) were 15% off, and 95% had the right sign. So rev-vdW-DF2 missed our pass mark (0.5 eV and 15%). For 3 that burn two precursors' ligands, the mean absolute error was 5.53 eV (8.9% of the mean size) in rev-vdW-DF2, 4.46 (7.1%) in r²SCAN+rVV10, 5.67 (9.1%) in optB88-vdW and 4.88 (7.8%) in RPBE. So rev-vdW-DF2 missed our pass mark (the same).", "Against 15 barriers of small molecules on Ru, Rh, Ir and NiAl, derived from measurements (three are those of functionals that match molecular beams, one of them RPBE), the mean absolute error was 0.41 eV (46% of the mean size) in rev-vdW-DF2, 0.50 (55%) in r²SCAN+rVV10, 0.35 (39%) in optB88-vdW and 0.16 (18%) in RPBE. On average rev-vdW-DF2 put the 7 from the gas 0.56 eV (77%) too low, the 5 splittings on the surface 0.29 eV (31%) too low and the 3 recombinations 0.28 eV (22%) too high. In rev-vdW-DF2, 29 differences between them of over 0.2 eV (0.87 on average) were 58% off, and 86% had the right sign. So rev-vdW-DF2 missed our pass mark (0.2 eV and 25%, with differences under 50% off and 85% right in sign). RPBE met it. Trends between faces are barely tested. No measured case had a halogen, a precursor or a large ligand, or was on Mo or a silicide.", "Against 9 binding energies of H, O and small molecules on Ru, Rh and Ir, derived from measurements, the mean absolute error was 0.33 eV (29% of the mean size) in rev-vdW-DF2, 0.49 (43%) in r²SCAN+rVV10, 0.33 (29%) in optB88-vdW and 0.29 (25%) in RPBE. In rev-vdW-DF2, all of them were too strong. RPBE's error is mostly that of NH₃ and two alkanes, which it binds too weakly or not at all. In rev-vdW-DF2, 7 differences between them of over 0.2 eV (0.61 on average) were 25% off, and 100% had the right sign. So rev-vdW-DF2 missed our pass mark (0.2 eV and 25%, with differences under 50% off and 85% right in sign). Trends between faces are barely tested. No measured case had a halogen, a precursor or a large ligand, or was on Mo or a compound."], "this_network": {"fragments": 74, "steps": {"with a saddle": 128, "with no saddle on their lowest proposed path": 4, "with an estimated top": 3}, "layers": 11}, "how_steps_are_given": "Each functional's list is the reaction energy and the barrier (electronic, in eV), and log10 of the rate constant per second at 200, 300 and 400 °C. All are for the bare face, and count from reactants that lie apart, so crowding changes them. A rate is the constant times each reactant's coverage, and a landing's is for one site at its dose's pressure. The bonds and the prefactor are rev-vdW-DF2's, and the prefactor goes with the electronic barrier at 300 °C. The lists of fastest steps rank only scissions, chosen transfers and desorption, and not additions or most other reverse steps, which may be faster.", "cycle": {"simulation": "rev-vdW-DF2's at 250 °C", "outcome": "self-limited growth", "its last cycle's balance for each Ru atom, to two figures, without traces but with side reactions, which an endless supply of gas can make huge": "Ru(tmm)(CO)3(g) + 4.3e+06 O3(g) → Ru(s) + 5.6 CO2(g) + 1.4 CO(g) + 2.4 H2(g) + 6.5e+06 O2(g) + 0.56 H2O(g)", "route": "One closed route along that cycle's net flows, for one unit of Ru. Others run beside it, so its net reaction needn't be the balance.", "net": {"reaction": "Ru(tmm)(CO)3(g) + 26/9 O3(g) → Ru(s) + 4 CO2(g) + 3 CO(g) + 7/3 H2(g) + 2/3 H2O(g)", "electronic energy, and free energy at 200, 300 and 400 °C with each gas at 1 bar, in eV": {"rev-vdW-DF2": [-18.9, -23.22, -24.03, -24.84], "r²SCAN+rVV10": [-19.77, -24.1, -24.91, -25.71], "optB88-vdW": [-19.17, -23.49, -24.3, -25.11], "RPBE": [-19.31, -23.63, -24.44, -25.25]}, "agreement": "The functionals agree on the sign at 300 °C, where they differ by up to 0.88 eV, or 4% of its mean size.", "by_other_methods": {"about": "Enthalpy at 298 K, partly from measurement. The gases and the solid's free atoms are in each method, in Gaussians, with rev-vdW-DF2's vibrations. The atoms condense by their elements' measured enthalpies of sublimation (CRC Handbook, 2000), and a compound forms from its elements in rev-vdW-DF2. It has no spin–orbit coupling, whose lowering of a heavy atom would put deposition further downhill. No rate or simulation uses it. Against the tabulated enthalpies of 12 reductions of gaseous halides and oxides by H₂, the mean absolute error was 0.46 eV (20% of the mean size) in ωB97M-V, 0.55 (23%) in ωB97M(2) and 0.35 (15%) in CCSD(T). So ωB97M-V missed our pass mark (0.5 eV and 15%). On the 26 reactions by which the slabs' methods were checked, the mean absolute error was 0.72 eV (21% of the mean size) in ωB97M-V, 0.85 (25%) in ωB97M(2) and 0.32 (9.4%) in CCSD(T). On the 3 that burn ligands, the mean absolute error was 1.68 eV (2.7% of the mean size) in ωB97M-V, 1.68 (2.7%) in ωB97M(2) and 0.32 (2.1%) in CCSD(T) (on the 1 that gave a value). No scored case had Rh or Ir.", "enthalpy_at_25_°C_eV": {"CCSD(T)": -21.74, "ωB97M-V": -22.89, "ωB97M(2)": -21.99}}}, "doses": [{"dose": "Ru(tmm)(CO)3", "sum": "Ru(tmm)(CO)3(g) → Ru(s) + 4/3 CHCC* + 3 CO(g) + 7/3 H2(g)", "steps": [{"step": "Ru(tmm)(CO)3(g) → Ru(tmm)(CO)3*", "rev-vdW-DF2": [-4.3, 0.0, 3.7, 3.7, 3.6], "r²SCAN+rVV10": [-4.97, 0.0, 3.7, 3.7, 3.6], "optB88-vdW": [-4.0, 0.0, 3.7, 3.7, 3.6], "RPBE": [-1.7, 0.0, 3.7, 3.7, 3.6]}, {"step": "Ru(tmm)(CO)3* → Ru(tmm)(CO)2* + CO*", "rev-vdW-DF2": [-0.86, 0.17, 10.9, 11.2, 11.5], "r²SCAN+rVV10": [-0.85, 0.2, 10.6, 11.0, 11.3], "optB88-vdW": [-0.88, 0.14, 11.3, 11.6, 11.7], "RPBE": [-0.72, 0.08, 11.9, 12.1, 12.2], "bonds_at_the_saddle": "Ru–C 2.16 Å", "log10_prefactor": 12.8}, {"step": "Ru(tmm)(CO)2* → Ru(tmm)(CO)* + CO*", "rev-vdW-DF2": [-0.38, 0.36, 10.0, 10.7, 11.2], "r²SCAN+rVV10": [-0.39, 0.45, 9.0, 9.9, 10.5], "optB88-vdW": [-0.32, 0.26, 11.0, 11.5, 11.9], "RPBE": [-0.53, 0.05, 13.0, 13.1, 13.1], "bonds_at_the_saddle": "Ru–C 2.41 Å", "log10_prefactor": 13.9}, {"step": "Ru(tmm)(CO)* → Ru(tmm)* + CO*", "rev-vdW-DF2": [-0.11, 0.2, 10.7, 11.1, 11.3], "r²SCAN+rVV10": [-0.15, 0.22, 10.5, 10.9, 11.2], "optB88-vdW": [-0.09, 0.11, 11.6, 11.8, 12.0], "RPBE": [-0.12, 0.09, 11.8, 12.0, 12.2], "bonds_at_the_saddle": "Ru–C 2.28 Å", "log10_prefactor": 12.8}, {"step": "CO* → CO(g)", "times": "3", "rev-vdW-DF2": [2.19, 2.19, -6.9, -2.9, -0.2], "r²SCAN+rVV10": [2.37, 2.37, -8.8, -4.5, -1.5], "optB88-vdW": [2.07, 2.07, -5.6, -1.8, 0.7], "RPBE": [1.63, 1.63, -0.9, 2.0, 4.0], "log10_prefactor": 16.3}, {"step": "RuO(tmm)* → RuO* + tmm*", "note": "Its top is the highest of several saddles.", "rev-vdW-DF2": [0.08, 0.65, 6.3, 7.5, 8.3], "r²SCAN+rVV10": [0.1, 0.7, 5.7, 7.0, 8.0], "optB88-vdW": [0.09, 0.63, 6.5, 7.7, 8.5], "RPBE": [0.15, 0.64, 6.3, 7.5, 8.4], "bonds_at_the_saddle": "Ru–C 2.33 Å", "log10_prefactor": 13.2}, {"step": "tmm* → CH2C(CH)CH2* + H*", "rev-vdW-DF2": [-0.13, 0.47, 9.1, 9.9, 10.4], "r²SCAN+rVV10": [-0.21, 0.49, 9.0, 9.7, 10.3], "optB88-vdW": [-0.04, 0.53, 8.5, 9.4, 9.9], "RPBE": [-0.05, 0.48, 9.1, 9.8, 10.3], "bonds_at_the_saddle": "C–H 1.65 Å", "log10_prefactor": 14.0}, {"step": "CH2C(CH)CH2* → CH2C(C)CH2* + H*", "rev-vdW-DF2": [-0.55, 0.26, 11.3, 11.6, 11.8], "r²SCAN+rVV10": [-0.65, 0.23, 11.6, 11.9, 12.1], "optB88-vdW": [-0.46, 0.33, 10.5, 11.0, 11.3], "RPBE": [-0.59, 0.22, 11.6, 11.9, 12.1], "bonds_at_the_saddle": "C–H 1.45 Å", "log10_prefactor": 13.9}, {"step": "CH2C(C)CH2* → CH2C(C)CH* + H*", "rev-vdW-DF2": [-0.15, 0.55, 8.4, 9.2, 9.7], "r²SCAN+rVV10": [-0.22, 0.55, 8.4, 9.2, 9.8], "optB88-vdW": [-0.02, 0.66, 7.2, 8.2, 8.9], "RPBE": [0.01, 0.71, 6.7, 7.8, 8.6], "bonds_at_the_saddle": "C–H 1.63 Å", "log10_prefactor": 14.0}, {"step": "CH2C(C)CH* → CH2CC* + CH*", "rev-vdW-DF2": [-0.83, 0.66, 6.6, 7.8, 8.6], "r²SCAN+rVV10": [-0.95, 0.67, 6.5, 7.7, 8.6], "optB88-vdW": [-0.82, 0.68, 6.4, 7.6, 8.4], "RPBE": [-0.86, 0.67, 6.5, 7.7, 8.5], "bonds_at_the_saddle": "C–C 1.98 Å", "log10_prefactor": 13.6}, {"step": "CH2CC* → CHCC* + H*", "rev-vdW-DF2": [-0.24, 0.49, 9.4, 10.1, 10.6], "r²SCAN+rVV10": [-0.31, 0.49, 9.4, 10.1, 10.6], "optB88-vdW": [-0.12, 0.59, 8.3, 9.2, 9.8], "RPBE": [-0.1, 0.61, 8.2, 9.1, 9.7], "bonds_at_the_saddle": "C–H 1.56 Å", "log10_prefactor": 14.4}, {"step": "RuO* → Ru(s) + O*, as at a kink, with no saddle by assumption", "reaction_energy_eV": {"rev-vdW-DF2": -1.1, "r²SCAN+rVV10": -1.09, "optB88-vdW": -1.05, "RPBE": -0.99}}, {"step": "Ru(tmm)* + O* → RuO(tmm)*", "rev-vdW-DF2": [0.12, 0.66, 6.0, 7.1, 8.0], "r²SCAN+rVV10": [0.14, 0.71, 5.4, 6.7, 7.6], "optB88-vdW": [0.12, 0.69, 5.7, 6.9, 7.8], "RPBE": [0.19, 0.72, 5.3, 6.6, 7.5], "bonds_at_the_saddle": "Ru–O 2.28 Å", "log10_prefactor": 13.0}, {"step": "CH* → C* + H*", "times": "2/3", "rev-vdW-DF2": [-0.12, 0.9, 5.1, 6.6, 7.6], "r²SCAN+rVV10": [-0.23, 0.88, 5.3, 6.8, 7.8], "optB88-vdW": [-0.03, 1.01, 4.0, 5.7, 6.8], "RPBE": [-0.03, 0.97, 4.4, 6.0, 7.1], "bonds_at_the_saddle": "C–H 1.47 Å", "log10_prefactor": 14.5}, {"step": "CH* + C* → CHC*", "times": "1/3", "rev-vdW-DF2": [1.05, 1.58, -3.8, -0.8, 1.3], "r²SCAN+rVV10": [1.2, 1.72, -5.2, -2.0, 0.2], "optB88-vdW": [0.97, 1.55, -3.5, -0.6, 1.4], "RPBE": [0.96, 1.52, -3.1, -0.3, 1.7], "bonds_at_the_saddle": "C–C 1.92 Å", "log10_prefactor": 13.1}, {"step": "CHC* + C* → CHCC*", "times": "1/3", "rev-vdW-DF2": [0.85, 1.76, -5.8, -2.5, -0.2], "r²SCAN+rVV10": [0.99, 1.86, -6.8, -3.3, -0.9], "optB88-vdW": [0.73, 1.76, -5.8, -2.5, -0.2], "RPBE": [0.79, 1.75, -5.6, -2.3, -0.1], "bonds_at_the_saddle": "C–C 1.82 Å", "log10_prefactor": 13.0}, {"step": "2 H* → H2*, with no saddle by assumption", "times": "7/3", "note": "Many starts of H2* fell apart as they relaxed on the learned potential PET-MAD, so the simulation lets it split and rejoin with no saddle, beside any path that has one. DFT didn't test that.", "reaction_energy_eV": {"rev-vdW-DF2": 0.81, "r²SCAN+rVV10": 0.92, "optB88-vdW": 0.74, "RPBE": 0.74}}, {"step": "H2* → H2(g)", "times": "7/3", "rev-vdW-DF2": [0.53, 0.53, 9.0, 9.9, 10.5], "r²SCAN+rVV10": [0.68, 0.68, 7.4, 8.6, 9.4], "optB88-vdW": [0.47, 0.47, 9.6, 10.4, 10.9], "RPBE": [0.32, 0.32, 11.3, 11.8, 12.1], "log10_prefactor": 14.6}]}, {"dose": "O3", "sum": "26/9 O3(g) + 4/3 CHCC* → 4 CO2(g) + 2/3 H2O(g)", "steps": [{"step": "O3(g) → 3 O*", "times": "26/9", "note": "No minimum was found for O3*, whose pieces stand for it.", "rev-vdW-DF2": [-10.74, 0.0, 5.1, 5.0, 5.0], "r²SCAN+rVV10": [-11.52, 0.0, 5.1, 5.0, 5.0], "optB88-vdW": [-10.78, 0.0, 5.1, 5.0, 5.0], "RPBE": [-9.54, 0.0, 5.1, 5.0, 5.0]}, {"step": "CHCC* → CHC* + C*", "times": "4/3", "rev-vdW-DF2": [-0.85, 0.91, 3.7, 5.3, 6.5], "r²SCAN+rVV10": [-0.99, 0.87, 4.2, 5.7, 6.8], "optB88-vdW": [-0.73, 1.04, 2.4, 4.3, 5.6], "RPBE": [-0.79, 0.96, 3.2, 4.9, 6.1], "bonds_at_the_saddle": "C–C 1.82 Å", "log10_prefactor": 13.4}, {"step": "CHC* + O* → CHCO*", "times": "4/3", "rev-vdW-DF2": [0.94, 1.72, -5.5, -2.3, -0.1], "r²SCAN+rVV10": [0.98, 1.86, -7.0, -3.6, -1.1], "optB88-vdW": [0.91, 1.64, -4.6, -1.6, 0.6], "RPBE": [0.93, 1.72, -5.6, -2.4, -0.1], "bonds_at_the_saddle": "C–O 1.89 Å", "log10_prefactor": 12.8}, {"step": "CHCO* → CO* + CH*", "times": "4/3", "rev-vdW-DF2": [-1.21, 0.44, 8.9, 9.8, 10.3], "r²SCAN+rVV10": [-1.23, 0.53, 8.0, 9.0, 9.6], "optB88-vdW": [-1.2, 0.41, 9.2, 10.0, 10.5], "RPBE": [-1.37, 0.18, 11.7, 12.1, 12.3], "bonds_at_the_saddle": "C–C 1.73 Å", "log10_prefactor": 13.6}, {"step": "CH* + O* → HCO*", "times": "4/3", "rev-vdW-DF2": [1.33, 1.9, -7.3, -3.7, -1.2], "r²SCAN+rVV10": [1.44, 2.04, -8.8, -5.0, -2.3], "optB88-vdW": [1.26, 1.81, -6.4, -3.0, -0.6], "RPBE": [1.3, 1.89, -7.3, -3.7, -1.2], "bonds_at_the_saddle": "C–O 1.90 Å", "log10_prefactor": 12.9}, {"step": "HCO* → CO* + H*", "times": "4/3", "rev-vdW-DF2": [-0.67, 0.53, 9.0, 9.8, 10.4], "r²SCAN+rVV10": [-0.71, 0.48, 9.5, 10.3, 10.8], "optB88-vdW": [-0.6, 0.59, 8.3, 9.2, 9.9], "RPBE": [-0.81, 0.52, 9.1, 9.9, 10.5], "bonds_at_the_saddle": "C–H 1.49 Å", "log10_prefactor": 14.5}, {"step": "C* + O* → CO*", "times": "4/3", "rev-vdW-DF2": [0.78, 2.29, -10.9, -6.7, -3.7], "r²SCAN+rVV10": [0.95, 2.45, -12.6, -8.1, -4.9], "optB88-vdW": [0.69, 2.28, -10.8, -6.6, -3.6], "RPBE": [0.52, 2.25, -10.5, -6.4, -3.4], "bonds_at_the_saddle": "C–O 1.76 Å", "log10_prefactor": 13.4}, {"step": "CO* + O* → CO2*", "times": "4", "rev-vdW-DF2": [1.28, 1.52, -3.3, -0.5, 1.5], "r²SCAN+rVV10": [1.24, 1.58, -4.0, -1.0, 1.0], "optB88-vdW": [1.27, 1.46, -2.7, 0.1, 2.0], "RPBE": [1.4, 1.51, -3.2, -0.4, 1.6], "bonds_at_the_saddle": "C–O 1.68 Å", "log10_prefactor": 12.9}, {"step": "CO2* → CO2(g)", "times": "4", "rev-vdW-DF2": [0.86, 0.86, 7.4, 9.0, 10.1], "r²SCAN+rVV10": [1.14, 1.14, 4.4, 6.5, 8.0], "optB88-vdW": [0.79, 0.79, 8.1, 9.6, 10.6], "RPBE": [-0.15, 0.0, 13.0, 13.1, 13.1], "log10_prefactor": 16.5}, {"step": "H* + O* → OH*", "times": "4/3", "rev-vdW-DF2": [0.59, 1.33, -0.3, 2.1, 3.8], "r²SCAN+rVV10": [0.61, 1.43, -1.4, 1.2, 3.0], "optB88-vdW": [0.55, 1.32, -0.2, 2.1, 3.8], "RPBE": [0.6, 1.34, -0.4, 2.0, 3.7], "bonds_at_the_saddle": "O–H 1.35 Å", "log10_prefactor": 13.8}, {"step": "2 OH* → H2O* + O*", "times": "2/3", "rev-vdW-DF2": [0.23, 0.61, 6.4, 7.5, 8.3], "r²SCAN+rVV10": [0.36, 0.72, 5.2, 6.5, 7.4], "optB88-vdW": [0.21, 0.56, 6.9, 7.9, 8.6], "RPBE": [-0.07, 0.46, 8.0, 8.8, 9.4], "bonds_at_the_saddle": "O–H 1.05 Å, H–O 1.48 Å", "log10_prefactor": 12.8}, {"step": "H2O* → H2O(g)", "times": "2/3", "rev-vdW-DF2": [0.65, 0.65, 8.6, 9.6, 10.3], "r²SCAN+rVV10": [0.78, 0.78, 7.3, 8.5, 9.4], "optB88-vdW": [0.66, 0.66, 8.5, 9.6, 10.2], "RPBE": [0.26, 0.26, 12.8, 13.1, 13.1], "log10_prefactor": 15.4}]}]}, "competing_reactions": {"fastest_steps_of_each_reactant_and_ligand": {"Ru(tmm)(CO)3*": [{"step": "Ru(tmm)(CO)3* → Ru(tmm)(CO)2* + CO*", "values": "as above"}, {"step": "Ru(tmm)(CO)3* → Ru(CH2C(CH)CH2)(CO)3* + H*", "rev-vdW-DF2": [-0.74, 0.55, 8.8, 9.6, 10.1], "r²SCAN+rVV10": [-0.79, 0.57, 8.6, 9.4, 10.0], "optB88-vdW": [-0.74, 0.63, 8.0, 8.9, 9.6], "RPBE": [-0.68, 0.63, 7.9, 8.9, 9.5], "bonds_at_the_saddle": "C–H 1.67 Å", "log10_prefactor": 14.4}, {"step": "Ru(tmm)(CO)3* → Ru(CO)3* + tmm*", "note": "Its top is the highest of several saddles. In DFT further bonds parted beyond its top.", "rev-vdW-DF2": [-0.61, 0.77, 6.7, 7.9, 8.8], "r²SCAN+rVV10": [-0.61, 0.77, 6.8, 8.0, 8.8], "optB88-vdW": [-0.61, 0.9, 5.4, 6.8, 7.8], "RPBE": [-0.48, 0.98, 4.5, 6.1, 7.2], "bonds_at_the_saddle": "Ru–C 3.27 Å", "log10_prefactor": 14.7}, {"step": "Ru(tmm)(CO)3* → Ru(tmm)(CO)3(g)", "rev-vdW-DF2": [4.3, 4.3, -27.2, -19.1, -13.4], "r²SCAN+rVV10": [4.97, 4.97, -34.3, -24.9, -18.4], "optB88-vdW": [4.0, 4.0, -24.0, -16.4, -11.2], "RPBE": [1.7, 1.7, 0.6, 3.8, 6.0], "log10_prefactor": 18.8}], "tmm*": [{"step": "tmm* → CH2C(CH)CH2* + H*", "values": "as above"}, {"step": "tmm* + O* → CH2C(CH)CH2* + OH*", "rev-vdW-DF2": [0.46, 1.45, -1.1, 1.4, 3.2], "r²SCAN+rVV10": [0.4, 1.5, -1.7, 0.9, 2.7], "optB88-vdW": [0.51, 1.5, -1.7, 0.9, 2.7], "RPBE": [0.55, 1.46, -1.2, 1.3, 3.1], "bonds_at_the_saddle": "C–H 1.49 Å, H–O 1.28 Å", "log10_prefactor": 14.1}], "CO*": [{"step": "CO* → C* + O*", "rev-vdW-DF2": [-0.78, 1.51, -3.3, -0.5, 1.4], "r²SCAN+rVV10": [-0.95, 1.5, -3.2, -0.5, 1.4], "optB88-vdW": [-0.69, 1.59, -4.1, -1.3, 0.8], "RPBE": [-0.52, 1.73, -5.6, -2.5, -0.3], "bonds_at_the_saddle": "C–O 1.76 Å", "log10_prefactor": 12.7}, {"step": "CO* → CO(g)", "values": "as above"}]}, "the_precursor_alone": {"about": "One dose and purge of the precursor on the clean face at 400 °C, in rev-vdW-DF2's simulation.", "gases_given_off_less_taken_up_per_nm2": {"CO(g)": 12, "H2(g)": 9.3, "Ru(tmm)(CO)3(g)": -4.0}, "left_on_each_nm2": {"CHCC*": 5.1, "C2*": 0.3}, "one_of_its_routes": "Ru(tmm)(CO)3(g) → Ru(s) + 4/3 CHCC* + 3 CO(g) + 7/3 H2(g)", "steps": [{"step": "Ru(tmm)(CO)3(g) → Ru(tmm)(CO)3*", "values": "as above"}, {"step": "Ru(tmm)(CO)3* → Ru(tmm)(CO)2* + CO*", "values": "as above"}, {"step": "Ru(tmm)(CO)2* → Ru(tmm)(CO)* + CO*", "values": "as above"}, {"step": "Ru(tmm)(CO)* → Ru(tmm)* + CO*", "values": "as above"}, {"step": "Ru(tmm)* → Ru* + tmm*", "rev-vdW-DF2": [-0.08, 0.28, 9.9, 10.4, 10.8], "r²SCAN+rVV10": [0.0, 0.36, 9.0, 9.6, 10.1], "optB88-vdW": [-0.09, 0.25, 10.2, 10.6, 11.0], "RPBE": [0.04, 0.37, 8.9, 9.6, 10.1], "bonds_at_the_saddle": "Ru–C 2.90 Å", "log10_prefactor": 12.8}, {"step": "tmm* → CH2C(CH)CH2* + H*", "values": "as above"}, {"step": "CH2C(CH)CH2* → CH2C(C)CH2* + H*", "values": "as above"}, {"step": "CH2C(C)CH2* → CH2C(C)CH* + H*", "values": "as above"}, {"step": "CH2C(C)CH* → CH2CC* + CH*", "values": "as above"}, {"step": "CH2CC* → CHCC* + H*", "values": "as above"}, {"step": "CO* → CO(g)", "times": "3", "values": "as above"}, {"step": "CH* → C* + H*", "times": "2/3", "values": "as above"}, {"step": "CH* + C* → CHC*", "times": "1/3", "values": "as above"}, {"step": "CHC* + C* → CHCC*", "times": "1/3", "values": "as above"}, {"step": "2 H* → H2*, with no saddle by assumption", "times": "7/3", "values": "as above"}, {"step": "H2* → H2(g)", "times": "7/3", "values": "as above"}, {"step": "Ru* → Ru(s)", "reaction_energy_eV": {"rev-vdW-DF2": -0.82, "r²SCAN+rVV10": -0.86, "optB88-vdW": -0.75, "RPBE": -0.7}}]}, "by_thermodynamics": {"about": "Each reactant's most favourable overall reaction by itself or with the film, whatever its rate, among the calculated solids and this network's gases, by rev-vdW-DF2's free energy at 300 °C.", "Ru(tmm)(CO)3": {"reaction": "Ru(tmm)(CO)3(g) → Ru(s) + 4 C(s) + 3/2 CO2(g) + 3/2 CH4(g)", "electronic energy, and free energy at 200, 300 and 400 °C with each gas at 1 bar, in eV": {"rev-vdW-DF2": [-3.36, -4.34, -4.53, -4.72], "r²SCAN+rVV10": [-3.42, -4.4, -4.59, -4.78], "optB88-vdW": [-3.28, -4.26, -4.45, -4.64], "RPBE": [-2.65, -3.63, -3.83, -4.01]}, "agreement": "The functionals agree on the sign at 300 °C, where they differ by up to 0.76 eV, or 17% of its mean size."}, "O3": {"reaction": "3/2 Ru(s) + O3(g) → 3/2 RuO2(s)", "electronic energy, and free energy at 200, 300 and 400 °C with each gas at 1 bar, in eV": {"rev-vdW-DF2": [-6.59, -5.51, -5.3, -5.09], "r²SCAN+rVV10": [-7.4, -6.32, -6.11, -5.9], "optB88-vdW": [-7.05, -5.96, -5.75, -5.54], "RPBE": [-5.23, -4.15, -3.94, -3.73]}, "agreement": "The functionals agree on the sign at 300 °C, where they differ by up to 2.17 eV, or 41% of its mean size."}}, "decomposition_in_the_gas": {"method": "Single points in Gaussian bases in our DFT code, on PBE0-D3(BJ) structures, for the single steps that a search with the learned potential OrbMol-v2 found likeliest. Saddles have transition-state theory's rates, and bonds that break without one a ceiling, from rejoining at every collision. The rates are for 10 Pa of the vapour in 100 Pa of N2, and are forward ones alone, so less is lost where the products rejoin. Surfaces, chains and routes of several steps aren't counted, and can be far faster. Against 5 measured rates of silanes' and aluminium alkyls' eliminations at high pressure, the rates were off by a mean factor of 18.1 in ωB97M-V, 19.8 in PBE0-D3(BJ) and 86.0 in r²SCAN-D4. As free-energy barriers, in ωB97M-V, 8 differences between them of over 0.2 eV (0.68 on average) were 29% off, and 100% had the right sign. So ωB97M-V missed our pass mark (tenfold, with differences under 50% off and 85% right in sign). No transition metal's rate was checked, nor the slowing at low pressure. These rates aren't in the simulation.", "Ru(tmm)(CO)3": {"fastest_at_400_°C": "Ru(tmm)(CO)3 → Ru(tmm)(CO)2 + CO", "log10 of a ceiling on the calculated channels' forward rate per second at 200, 300 and 400 °C": {"ωB97M-V": [-0.9, 2.5, 4.6], "PBE0-D3(BJ)": [-3.2, 0.6, 3.2], "r²SCAN-D4": [-3.7, 0.2, 2.9], "ωB97M(2)": [-2.6, 1.1, 3.6], "CCSD(T)": [-1.5, 2.0, 4.3]}}, "O3": {"fastest_at_400_°C": "O3 → O2 + O", "log10 of a ceiling on the calculated channels' forward rate per second at 200, 300 and 400 °C": {"ωB97M-V": [0.5, 1.8, 2.7], "PBE0-D3(BJ)": [0.5, 1.8, 2.7], "r²SCAN-D4": [-1.4, 0.2, 1.4], "ωB97M(2)": [0.3, 1.6, 2.5], "CCSD(T)": [-1.6, 0.1, 1.3]}}}}, "simulated_growth": {"about": "Simulated every 25 °C. Growth is the metal's atoms a nm² in the last cycle, and counts from 0.15. It's unlimited, as in chemical vapour deposition, if it's over 30 or if a dose of the precursor by itself still deposits over a quarter as much after 200 to 1,900 s of it, on the shared steps, which lack any traps or routes that this cycle's add. That deposit may then still be changing, by tenfold or more. What one reactant deposits otherwise is named at about that share, and etching is a net loss of the metal. Such rates assume an endless supply of gas. Self-limited growth needn't be saturated, since the cycle may clear the residues that stop a reactant by itself. A window is where growth is self-limited, the metal's share of the deposit is within 9 at.% of the film's, the precursor doesn't go on depositing with its residues, and no foreign solid is named. One is named only if it's favoured at the end of every dose (in unlimited growth, of the precursor's), among the elements and the incomplete set of compounds, nearly all binary, that were calculated. The face also has to hold over one atom a nm² of each of its foreign elements, even if only in whole ligands, so a solid may be favoured within a window too. Of several, the one that gains most for each of its atoms is named, though another may be more stable. All four functionals put every checked deposition from a halide, a carbonyl or RuO4 too far uphill, by about half of its enthalpy's mean size, so a lack of growth, or etching, may be false even where they agree.", "doubt": "The precursor's carbon has no sink in the model's main runs, so any that stays shuts the face, and limits the growth by assumption. A lack of deposition by the precursor alone, or a window's upper end, is therefore no sign that it's stable. In the other limit, if its carbon can also become graphite with no barrier, which may be too easy, the precursor alone first goes on depositing at 275 °C in rev-vdW-DF2. Only bare C atoms and chains become graphite, so any other fragments can jam the face, and delay that by over 100 K. RuO3 leaves as fast as its vapour pressure in the model allows at 650 °C in r²SCAN+rVV10. That rate is an upper bound, and the pressure can be several powers of ten off, so any etching, onset or end of growth there is unsure. Near or below the simulated amounts of O*, DFT's layers rebuild the face or react, so their saturation is unsure, and a real face may go on reacting. Whether rev-vdW-DF2 has a window rests on which adsorbates are assumed to crowd each other.", "rev-vdW-DF2": {"outcomes": {"50 to 75 °C": "no growth of Ru, with solid RuO2 favoured", "100 to 625 °C": "self-limited growth", "650 °C": "etching"}, "°C": [100, 150, 200, 250, 300, 350, 400], "Ru in a cycle": [3.1, 3.7, 3.7, 3.9, 4.6, 5.2, 5.8], "Ru from the precursor alone, with no sink for its carbon": [0, 0, 0, 0, 0, 0, 0], "Ru from the precursor alone, if its residues can form solids, and its carbon graphite, with no barrier": [0, 0, 0, 0.019, 5.4, 7.0, 26], "C left in broken ligands by its first dose": [8.2, 15, 16, 16, 16, 16, 16], "at_75_°C_where_the_cycles_give_no_growth": {"left_on_each_nm2": {"O*": 15, "RuO(tmm)*": 2.4}, "most_limiting_step": "The face is still slowly filling with C, of which the doses remove less than they bring."}}, "r²SCAN+rVV10": {"outcomes": {"50 to 125 °C": "no growth of Ru, with solid RuO2 favoured", "150 to 650 °C": "self-limited growth"}, "°C": [100, 150, 200, 250, 300, 350, 400], "Ru in a cycle": [0, 3.4, 3.5, 3.6, 4.3, 4.8, 5.5], "Ru from the precursor alone, with no sink for its carbon": [0.019, 0, 0, 0, 0, 0, 0], "Ru from the precursor alone, if its residues can form solids, and its carbon graphite, with no barrier": [0.024, 0, 0, 0, 5.3, 6.0, 14], "C left in broken ligands by its first dose": [7.5, 12, 16, 16, 16, 16, 16], "at_125_°C_where_the_cycles_give_no_growth": {"left_on_each_nm2": {"O*": 15, "RuO(tmm)*": 2.3}, "most_limiting_step": "The face is still slowly filling with C, of which the doses remove less than they bring."}}, "optB88-vdW": {"outcomes": {"50 to 75 °C": "no growth of Ru, with solid RuO2 favoured", "100 to 625 °C": "self-limited growth", "650 °C": "etching"}, "°C": [100, 150, 200, 250, 300, 350, 400], "Ru in a cycle": [3.3, 3.8, 3.9, 4.0, 4.4, 4.7, 5.8], "Ru from the precursor alone, with no sink for its carbon": [0, 0, 0, 0, 0, 0, 0], "Ru from the precursor alone, if its residues can form solids, and its carbon graphite, with no barrier": [0, 0, 0, 0, 5.3, 5.7, 10], "C left in broken ligands by its first dose": [10, 15, 16, 16, 16, 16, 16], "at_75_°C_where_the_cycles_give_no_growth": {"left_on_each_nm2": {"O*": 15, "CHCC*": 2.9, "RuO(tmm)*": 1.1}, "most_limiting_step": "The face is still slowly filling with C, of which the doses remove less than they bring."}}, "RPBE": {"outcomes": {"50 to 100 °C": "no growth of Ru, with solid RuO2 favoured", "125 to 450 °C": "self-limited growth", "475 to 650 °C": "etching"}, "°C": [100, 150, 200, 250, 300, 350, 400], "Ru in a cycle": [0, 2.7, 2.5, 2.5, 2.2, 1.9, 1.8], "Ru from the precursor alone, with no sink for its carbon": [0, 0, 0, 0, 0, 0, 0], "Ru from the precursor alone, if its residues can form solids, and its carbon graphite, with no barrier": [0, 0, 0.67, 5.4, 16, 1200, 11000], "C left in broken ligands by its first dose": [12, 11, 9.9, 9.7, 9.0, 8.1, 6.6], "at_100_°C_where_the_cycles_give_no_growth": {"left_on_each_nm2": {"O*": 12, "RuO(tmm)*": 2.4}, "most_limiting_step": "The face is still slowly filling with C, of which the doses remove less than they bring."}}, "rev-vdW-DF2, if every adsorbate crowds every other": {"50 to 275 °C": "no growth of Ru, with solid C favoured", "300 to 375 °C": "self-limited growth, with solid C favoured", "400 to 475 °C": "no growth of Ru, with solid RuO2 favoured", "500 °C": "etching, with solid RuO2 favoured", "525 to 625 °C": "etching", "650 °C": "self-limited growth"}}, "one_simulated_cycle": {"about": "Cycle 3 of rev-vdW-DF2's simulation at 250 °C, on each nm². Only the largest amounts are given.", "doses": [{"dose": "Ru(tmm)(CO)3", "gases_given_off_less_taken_up": {"H2(g)": 9.4, "CO2(g)": 6.1, "CO(g)": 5.5, "Ru(tmm)(CO)3(g)": -3.9, "H2O(g)": 0.014}, "left_after_its_purge": {"O*": 6.5, "CHCC*": 4.3, "CCO*": 1.0, "C*": 0.4}}, {"dose": "O3", "gases_given_off_less_taken_up": {"O2(g)": 25000000, "O3(g)": -17000000, "CO2(g)": 15, "H2O(g)": 2.1, "H2(g)": 0.016}, "left_after_its_purge": {"O*": 14}}]}, "simulated_window_up_to_400_°C": {"rev-vdW-DF2": "100 to 400 °C", "r²SCAN+rVV10": "150 to 400 °C", "optB88-vdW": "100 to 400 °C", "RPBE": "125 to 400 °C", "agreement": "All have one, and share 150 to 400 °C.", "rev-vdW-DF2, if every adsorbate crowds every other": "none", "what the precursor's own deposition leaves of each window if its carbon can also become graphite with no barrier": {"rev-vdW-DF2": "100 to 250 °C", "r²SCAN+rVV10": "150 to 250 °C", "optB88-vdW": "100 to 275 °C", "RPBE": "125 to 175 °C"}, "caveat": "Within rev-vdW-DF2's window, a long dose of the precursor by itself favours solid C. It might go on decomposing on that solid, which the model can't show, so a real window may end far lower.", "solids_within_a_cycle": "At 250 °C rev-vdW-DF2 favours solid C after Ru(tmm)(CO)3, by 0.78 eV an atom; and RuO2 after O3, by 0.75 eV an atom. The model keeps such atoms on top, for another dose to remove, so a real film may be less pure, or that solid."}}